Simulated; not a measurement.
{"formula": "Y6UO12", "space_group": "R-3", "property": "phonon spectrum", "method": {"name": "harmonic phonons by finite displacements in r²SCAN", "program": "The DFT code for the forces and phonopy 4.13 for the interpolation, with our own scripts for the force constants and sums", "known_error": "In our tests of r²SCAN on insulators without moments, the highest optical frequency at Γ, without any longitudinal shift, was typically 1.3% from the measured one (91 crystals) and the entropy at 298 K 1.2% (62), with nine in ten within about 6 and 4%, but one soft polar mode was 30% too low."}, "notes": ["The force constants are from frozen waves at 4 distinct wavevectors, on a superlattice that is at least 13 Å across.", "The LO–TO splitting is from Born charges and ε∞ found by perturbation theory with r²SCAN.", "The sums over the modes are given whether or not the crystal survives to each temperature, and leave out anharmonicity and thermal expansion.", "An instability between the calculated wavevectors could be missed, as could a weak one to a uniform strain.", "The Debye temperature is that of a Debye spectrum with the same mean frequency, and can lie far from the usual one, which rests on the sound waves.", "The dispersion's lines are in the reciprocal axes of the conventional cell, and run from Γ up to the wave that doubles the primitive cell. A point with * is interpolated, which is least sure for the lowest branches, and can make a real mode imaginary. At ζ = 0 the longitudinal modes have their shift for that direction.", "Wavevectors q are in the reciprocal axes of the conventional cell. After ≡ comes the shortest equivalent one.", "The vibrations are calculated without spin–orbit coupling, which can shift them with such heavy atoms.", "The remaining notes are on the crystal's structure and ground state.", "Where empty 5f levels set the gap, that in r²SCAN can be far narrower than a hybrid functional's, and we haven't tested it against measurement.", "With spin–orbit coupling a gap in r²SCAN is usually too narrow, so it needn't be nearer the real one than the gap without."], "structure": {"cell": {"a": 9.945, "c": 9.373}, "sites": [["Y", "18f", 0.0376, 0.2511, 0.6417], ["U", "3a", 0, 0, 0], ["O", "18f", 0.03, 0.2205, 0.3978], ["O", "18f", 0.0358, 0.1958, 0.887]], "relaxed_in": "r²SCAN", "starting_structure": "a calculated one from the Materials Project"}, "values": {"has_imaginary_modes": false, "highest_frequency_cm-1": 730, "optical_frequencies_at_gamma_cm-1": [115, 115, 124, 124, 129, 142, 150, 161, 161, 162, 169, 169, 198, 217, 217, 221, 221, 229, 255, 255, 261, 281, 281, 281, 319, 319, 329, 333, 338, 338, 363, 363, 365, 371, 371, 372, 392, 392, 397, 403, 403, 445, 481, 501, 501, 503, 515, 515, 564, 564, 565, 611, 611, 729], "frequencies_at_zone_boundary_cm-1": {"q = (0, 1/2, 1) ≡ (1/2, 1/2, 0)": [65, 89, 95, 110, 113, 123, 124, 129, 136, 147, 154, 158, 171, 173, 183, 190, 197, 206, 223, 228, 240, 241, 250, 265, 268, 280, 306, 310, 312, 313, 324, 334, 338, 341, 353, 366, 372, 375, 382, 390, 394, 424, 435, 442, 455, 466, 485, 488, 514, 528, 556, 580, 599, 601, 604, 662, 727], "q = (1/2, 0, 1/2)": [78, 83, 90, 95, 112, 113, 115, 132, 138, 145, 152, 155, 164, 172, 184, 186, 208, 210, 225, 231, 244, 248, 258, 262, 265, 282, 301, 308, 309, 324, 330, 331, 340, 346, 354, 363, 376, 380, 382, 396, 406, 422, 430, 440, 455, 476, 485, 503, 520, 530, 537, 568, 578, 604, 618, 654, 728], "q = (0, 0, 3/2) ≡ (0, 1, 1/2)": [86, 90, 90, 112, 121, 121, 122, 139, 139, 148, 148, 158, 158, 166, 184, 184, 201, 201, 210, 213, 248, 257, 257, 265, 270, 270, 292, 304, 304, 307, 340, 340, 347, 356, 356, 366, 369, 369, 371, 399, 399, 417, 426, 426, 456, 456, 480, 499, 499, 528, 547, 585, 616, 616, 636, 636, 725]}, "dispersion_cm-1": {"(ζ, 0, 0)": {"ζ = 0": [0, 0, 0, 115, 115, 123, 129, 131, 142, 150, 161, 161, 162, 169, 178, 198, 217, 217, 221, 226, 229, 255, 255, 261, 281, 281, 281, 319, 319, 329, 333, 338, 353, 363, 365, 371, 371, 372, 382, 392, 392, 397, 403, 445, 481, 486, 501, 501, 503, 515, 546, 564, 565, 611, 611, 670, 729], "ζ = 3/4*": [79, 86, 98, 103, 110, 115, 127, 128, 141, 145, 145, 161, 168, 177, 182, 192, 199, 213, 217, 221, 226, 254, 257, 260, 271, 291, 302, 309, 312, 314, 327, 328, 347, 348, 350, 360, 369, 375, 381, 396, 405, 424, 426, 444, 445, 468, 478, 499, 500, 526, 557, 583, 593, 602, 623, 655, 727], "ζ = 3/2": [65, 89, 95, 110, 113, 123, 124, 129, 136, 147, 154, 158, 171, 173, 183, 190, 197, 206, 223, 228, 240, 241, 250, 265, 268, 280, 306, 310, 312, 313, 324, 334, 338, 341, 353, 366, 372, 375, 382, 390, 394, 424, 435, 442, 455, 466, 485, 488, 514, 528, 556, 580, 599, 601, 604, 662, 727]}, "(ζ, ζ, 0)": {"ζ = 0": [0, 0, 0, 115, 115, 123, 129, 131, 142, 150, 161, 161, 162, 169, 178, 198, 217, 217, 221, 226, 229, 255, 255, 261, 281, 281, 281, 319, 319, 329, 333, 338, 353, 363, 365, 371, 371, 372, 382, 392, 392, 397, 403, 445, 481, 486, 501, 501, 503, 515, 546, 564, 565, 611, 611, 670, 729], "ζ = 1/3*": [56, 74, 95, 108, 117, 124, 127, 131, 132, 141, 150, 162, 168, 174, 183, 195, 205, 214, 216, 224, 236, 246, 251, 265, 270, 283, 302, 307, 312, 322, 327, 333, 339, 346, 352, 358, 372, 379, 383, 394, 395, 420, 432, 442, 460, 470, 481, 492, 517, 522, 556, 576, 588, 603, 609, 663, 729], "ζ = 1/2": [65, 89, 95, 110, 113, 123, 124, 129, 136, 147, 154, 158, 171, 173, 183, 190, 197, 206, 223, 228, 240, 241, 250, 265, 268, 280, 306, 310, 312, 313, 324, 334, 338, 341, 353, 366, 372, 375, 382, 390, 394, 424, 435, 442, 455, 466, 485, 488, 514, 528, 556, 580, 599, 601, 604, 662, 727]}, "(0, 0, ζ)": {"ζ = 0": [0, 0, 0, 115, 115, 123, 123, 134, 142, 150, 161, 161, 162, 169, 169, 198, 217, 217, 221, 221, 233, 255, 255, 280, 281, 281, 281, 319, 319, 333, 338, 338, 350, 363, 363, 371, 371, 372, 388, 392, 392, 403, 403, 445, 467, 501, 501, 503, 515, 515, 526, 564, 564, 611, 611, 646, 729], "ζ = 3/4*": [83, 83, 95, 105, 111, 111, 122, 122, 141, 145, 145, 167, 172, 172, 183, 195, 195, 195, 227, 227, 235, 251, 258, 258, 289, 289, 304, 310, 310, 311, 323, 323, 351, 353, 353, 363, 372, 372, 392, 392, 413, 431, 431, 431, 437, 477, 477, 507, 507, 515, 543, 582, 582, 612, 635, 635, 726], "ζ = 3/2": [86, 90, 90, 112, 121, 121, 122, 139, 139, 148, 148, 158, 158, 166, 184, 184, 201, 201, 210, 213, 248, 257, 257, 265, 270, 270, 292, 304, 304, 307, 340, 340, 347, 356, 356, 366, 369, 369, 371, 399, 399, 417, 426, 426, 456, 456, 480, 499, 499, 528, 547, 585, 616, 616, 636, 636, 725]}}, "density_of_states": {"bin_width_cm-1": 40, "percent_of_modes": [0, 2, 8, 10, 8, 8, 8, 8, 10, 9, 6, 4, 5, 3, 3, 4, 2, 0, 2]}, "mean_frequency_cm-1": 322, "mean_frequency_by_element_cm-1": {"Y": 191, "U": 172, "O": 399}, "debye_temperature_of_the_mean_frequency_K": 617, "widest_gap_cm-1": 55, "branch_groups": [{"branches": 56, "range_cm-1": [0, 670], "kinetic_energy_percent": {"O": 63, "Y": 32}}, {"branches": 1, "range_cm-1": [725, 730], "kinetic_energy_percent": {"O": 99}}], "zero_point_energy_meV_per_atom": 59.8, "vibrational_free_energy_meV_per_atom": {"50 K": 60, "100 K": 58, "200 K": 49, "298 K": 31, "600 K": -59, "1000 K": -236}, "vibrational_entropy_J_per_K_mol_atoms": {"50 K": 1.1, "100 K": 4.8, "200 K": 13.3, "298 K": 20.6, "600 K": 36.0, "1000 K": 48.3}, "isochoric_heat_capacity_J_per_K_mol_atoms": {"50 K": 2.8, "100 K": 8.3, "200 K": 16.3, "298 K": 20.0, "600 K": 23.5, "1000 K": 24.4}, "isochoric_specific_heat_at_298_K_J_per_g_K": 0.395, "mean_on_site_force_constant_N_per_m": {"Y": 233, "U": 663, "O": 170}, "rms_displacement_along_one_axis_at_298_K_Å": {"Y": 0.067, "U": 0.054, "O": 0.083}, "rms_displacement_along_one_axis_at_0_K_Å": {"Y": 0.035, "U": 0.024, "O": 0.057}, "rms_displacement_by_axis_at_298_K_Å": {"Y": {"c": 0.065, "perpendicular to c": 0.068}, "U": {"c": 0.055, "perpendicular to c": 0.054}, "O": {"c": 0.079, "perpendicular to c": 0.085}}}, "ground_state": {"method": "r²SCAN", "program": "dft", "energy_above_hull_meV_per_atom": 0, "magnetic_order": "none"}, "notes_on_the_results": {"notes": ["The optical frequencies at Γ are without the shift of the longitudinal modes, which takes none above the highest.", "The zone's boundary is listed only where a wave doubles the cell. The softest mode there has 73% of its kinetic energy on Y and 27% on O. O moves furthest."]}, "run_times": {"this_property": ["r²SCAN single point (19 atoms, 128 k-points): 23 s on 4 vCPUs (AMD EPYC).", "r²SCAN single point, 91 runs: from 15 s (19 atoms, 128 k-points) to 48 s (38 atoms, 64 k-points) on 16 vCPUs (AMD EPYC), summing to 53 min.", "r²SCAN DFPT permittivity and Born charges with their ground state (19 atoms, 4×4×4 k-mesh, 4×4×4 k-mesh for the field's response in a reduced basis): 1.7 min on 16 vCPUs (AMD EPYC).", "phonopy, phonon spectrum and thermal properties from given force constants (19 atoms): 5 s on 4 vCPUs (AMD EPYC).", "phonopy, phonon density of states from given force constants (19 atoms): 3 s on 4 vCPUs (AMD EPYC).", "phonopy, phonon dispersion from given force constants (19 atoms): 2 s on 4 vCPUs (AMD EPYC).", "Together these used 15 vCPU-hours."]}}